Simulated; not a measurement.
{"formula": "Sr3RhTiO7", "space_group": "I4mm", "property": "plasma frequency and Fermi velocity", "method": {"name": "r²SCAN", "program": "The DFT code and BoltzTraP2 26.3.1", "known_error": "In our tests on 28 metals, its plasma frequencies missed the measured ones by 13% in the median and were mostly too high, most of all in the magnets Fe and FeSn, at 1.7 and 2.6 times the measured."}, "notes": ["BoltzTraP2 interpolated the bands from 302 irreducible k-points. The sums over the Fermi surface are at 300 K, without spin–orbit coupling. The plasma frequency is Drude's, unscreened. All electrons are taken to have one mean free path λ, which isn't calculated. Correlations that make electrons heavier are left out.", "These are the figures of the magnetic order that is given, and can change much with that order.", "The remaining notes are on the crystal's structure and ground state.", "Without a U, r²SCAN can turn an insulating oxide or halide with moments into a metal.", "r²SCAN can give a metal moments that are too large, or that the real one lacks, and can choose the wrong order."], "caution": "Some of these results are doubtful; see the notes after them.", "structure": {"cell": {"a": 3.905, "c": 20.404}, "sites": [["Sr", "2a", 0, 0, 0], ["Sr", "2a", 0, 0, 0.1835], ["Sr", "2a", 0, 0, 0.3689], ["Rh", "2a", 0, 0, 0.7819], ["Ti", "2a", 0, 0, 0.5863], ["O", "2a", 0, 0, 0.4908], ["O", "2a", 0, 0, 0.6828], ["O", "2a", 0, 0, 0.8808], ["O", "4b", 0, 0.5, 0.0874], ["O", "4b", 0, 0.5, 0.2801]], "relaxed_in": "r²SCAN", "starting_structure": "a calculated one, made by putting other elements into a structure from the Materials Project or the Crystallography Open Database and relaxing it with the learned potential PET-OMat"}, "values": {"plasma_frequency_eV": 2.17, "rms_fermi_velocity_1e5_m_per_s": 3.66, "resistivity_times_mean_free_path_1e-16_ohm_m2": 39.9, "lowest_plasma_frequency_eV": 0.06, "highest_plasma_frequency_eV": 2.66, "resistivity_times_mean_free_path_along_best_axis_1e-16_ohm_m2": 26.6, "resistivity_times_mean_free_path_along_worst_axis_1e-16_ohm_m2": null, "spin_polarisation_of_current_percent": -60}, "ground_state": {"method": "r²SCAN", "program": "dft", "energy_above_hull_meV_per_atom": 13, "magnetic_order": "ferromagnetic", "kind_of_order_is_decided_in_this_method": false}, "notes_on_the_results": {"notes": ["The plasma frequency is 2.66 eV in the ab plane and 0.06 along c, with a root mean square of 2.17.", "The resistivity times λ is 26.6 × 10⁻¹⁶ Ω m² in the ab plane and 39000 along c, with a harmonic mean of 39.9. A product of over 999 isn't given as a value, since it is only rough, and the k-mesh's noise can make it far too low.", "The mean plasma frequency is 0.97 eV for the majority spin and 1.94 eV for the minority spin, which add in squares. In these sums the two spins have 0.01 and 0.17 states per eV and atom, with root-mean-square velocities of 7.78 and 3.35 × 10⁵ m/s. With one relaxation time, the current's spin polarisation is 60%, in favour of the minority spin.", "A plasma frequency under 0.2 eV may be mostly the k-mesh's noise.", "The remaining notes are on the crystal's structure and ground state.", "The magnetic order is undecided, since the lowest states are too close to rank with confidence.", "The ground state leaves out spin–orbit coupling, which is strong on Rh, and can change or remove the moments, and with them the order and any gap."]}, "run_times": {"this_property": ["r²SCAN single point with band energies, 5 runs (12 atoms, 784 k-points, spin-polarised): from 21 s (bands at 65 k-points) to 53 s (bands at 320 k-points) on 16 vCPUs (AMD EPYC), summing to 3.2 min.", "BoltzTraP2, band interpolation and Boltzmann transport, 3 runs (12 atoms, 8 bands): from 5 s (65 irreducible k-points) to 6 s (302 irreducible k-points) on 4 vCPUs (AMD EPYC), summing to 17 s.", "Together these used 53 vCPU-minutes."]}}